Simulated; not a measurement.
{"formula": "Rb3CoRh2S6", "space_group": "C2/m", "property": "electric field gradients and quadrupole couplings", "method": {"name": "r²SCAN", "program": "dft", "known_error": "In our tests on 74 crystals, 83 quadrupole couplings of various elements lay typically 10% from the measured ones, and within 25% four times in five, though small ones can be far off."}, "notes": ["The gradients are for atoms at rest. Vzz is the tensor's principal value of largest size. A coupling is the size of eQVzz/h, for the isotope's tabulated quadrupole moment Q (Stone, IAEA, INDC(NDS)-0833, 2021). A site's number counts its element's sites in the structure's order.", "The remaining notes are on the crystal's structure and ground state.", "The gap in r²SCAN is typically 20 to 30% too narrow, by our tests."], "values": {"sites": {"Rb1": {"Vzz_1e21_V_per_m2": -10.1, "asymmetry": 0.04, "isotope": "87Rb", "quadrupole_coupling_size_MHz": 32.6, "highest_NQR_line_MHz": 16.3}, "Rb2": {"Vzz_1e21_V_per_m2": -10.1, "asymmetry": 0.02, "isotope": "87Rb", "quadrupole_coupling_size_MHz": 32.5, "highest_NQR_line_MHz": 16.2}, "Co": {"Vzz_1e21_V_per_m2": 0.195, "asymmetry": 0.33, "Vzz_axis": "at 29° to its shortest bond (to S)", "isotope": "59Co", "quadrupole_coupling_size_MHz": 1.98, "highest_NQR_line_MHz": 0.419}, "Rh": {"Vzz_1e21_V_per_m2": 1.53, "asymmetry": 0.04}, "S1": {"Vzz_1e21_V_per_m2": -4.65, "asymmetry": 0.24, "isotope": "33S", "quadrupole_coupling_size_MHz": 7.8, "highest_NQR_line_MHz": 3.94}, "S2": {"Vzz_1e21_V_per_m2": -4.79, "asymmetry": 0.24, "isotope": "33S", "quadrupole_coupling_size_MHz": 8.04, "highest_NQR_line_MHz": 4.06}}}, "structure": {"cell": {"a": 6.316, "b": 10.939, "c": 7.433, "beta": 106.45}, "sites": [["Rb", "2a", 0, 0, 0], ["Rb", "4g", 0, 0.3302, 0], ["Co", "2d", 0, 0.5, 0.5], ["Rh", "4h", 0, 0.1667, 0.5], ["S", "4i", 0.2285, 0, 0.6592], ["S", "8j", 0.2149, 0.3378, 0.658]], "relaxed_in": "r²SCAN", "starting_structure": "a calculated one from the Alexandria database"}, "ground_state": {"method": "r²SCAN", "program": "dft", "energy_above_hull_meV_per_atom": 34, "magnetic_order": "none"}, "notes_on_the_results": {"notes": ["By Löwdin's projections, Co's d orbitals hold 7.71 electrons, and dxy + dx²−y² − (dxz + dyz)/2 − dz² is −0.06, with z along the axis of Vzz. These counts move charge from anions to cations, so they compare only between sites with like neighbours, and to about 0.03 electron. A positive imbalance makes Vzz more positive, but uneven p orbitals, which aren't counted, often outweigh it."]}, "run_times": {"this_property": ["r²SCAN single point with electric field gradients (12 atoms, 180 k-points): 38 s on 4 vCPUs (Intel Xeon).", "r²SCAN single point (12 atoms, 180 k-points): 41 s on 4 vCPUs (Intel Xeon).", "Together these used 5.3 vCPU-minutes."]}}